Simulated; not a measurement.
{"formula": "RbKPbF6", "space_group": "P-31c", "property": "effective masses", "method": {"name": "r²SCAN without spin–orbit coupling or phonons, as the bare bands' conductivity masses, averaged over each edge's carriers at 300 K", "program": "The DFT code and BoltzTraP2 26.3.1", "known_error": "We have no test on bands as narrow as its holes', whose masses depend strongly on the functional, and whose real carriers often hop as small polarons, while in our tests the electrons' masses of 12 semiconductors were 8% off HSE06's."}, "notes": ["A carrier's mass is the harmonic mean over directions.", "The distance to the next band is the least at one k-point, among the states within 0.1 eV of the edge.", "The remaining notes are on the crystal's structure and ground state.", "The gap of a halide in r²SCAN is typically 25 to 35% too narrow, by our tests."], "values": {"electron_mass_mₑ": 1.3, "electron_masses_by_direction_mₑ": {"in the ab plane": 1.3, "along c": 1.4}, "electron_density_of_states_mass_mₑ": 1.3, "effective_density_of_conduction_states_at_300_K_per_cm3": 3.6e+19, "conduction_bottom_at": "Γ", "distance_to_the_next_conduction_band_eV": 0.28, "hole_mass_mₑ": 28, "hole_masses_by_direction_mₑ": {"in the ab plane": 48, "along c": 15}, "hole_density_of_states_mass_mₑ": 27, "effective_density_of_valence_states_at_300_K_per_cm3": 3.5e+21, "valence_top_at": "Γ", "distance_to_the_next_valence_band_eV": 0.0}, "structure": {"cell": {"a": 6.509, "c": 10.339}, "sites": [["Rb", "2b", 0, 0, 0], ["K", "2c", "1/3", "2/3", 0.25], ["Pb", "2d", "2/3", "1/3", 0.25], ["F", "12i", 0.0651, 0.4017, 0.6393]], "relaxed_in": "r²SCAN", "starting_structure": "a calculated one from the Alexandria database"}, "ground_state": {"method": "r²SCAN", "program": "dft", "energy_above_hull_meV_per_atom": 28, "magnetic_order": "none"}, "notes_on_the_results": {"notes": ["Two bands meet at the valence top, to within 5 meV."]}, "run_times": {"this_property": ["r²SCAN single point with band energies (18 atoms, 24 k-points, bands at 28 k-points): 24 s on 4 vCPUs (Intel Xeon).", "r²SCAN single point with band energies, 4 runs (18 atoms, 24 k-points): from 10 s (bands at 95 k-points) to 39 s (bands at 320 k-points) on 16 vCPUs, summing to 94 s.", "BoltzTraP2, band interpolation and Boltzmann transport (18 atoms, 19 bands, 145 irreducible k-points): 6 s on 4 vCPUs (AMD EPYC).", "Together these used 27 vCPU-minutes."]}}